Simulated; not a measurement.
{"formula": "CaHPO3·H2O", "space_group": "P2_1/c", "property": "orbital make-up of the electronic states", "method": {"name": "r²SCAN+rVV10, with Löwdin's projections of the states", "program": "our DFT code", "known_error": "In our tests on 61 crystals, our DFT code and VASP agreed within 0.05 eV on a centre and 1 point on a share nine times in ten, but another choice of orbitals often changes a share by 10 to 60% of itself, and typically moves a centre by 0.1 eV, or by 0.3 for an early metal's d and 0.7 for a metal's p."}, "notes": ["Our DFT code projects the states on free atoms' orbitals, made orthogonal by Löwdin's method, and our own script averages over energy, so counts and shares are approximate.", "A shell's centre is the mean energy of the middle 80% of its filled states, over all its element's atoms, and its marks are the means around their 10% and 90% points. Its count includes its share of the bonds, so a formally empty shell has one too.", "What a shell has below the lowest energy that is counted, as in the 2s bands of N, O and F, is left out, so its count can be short.", "Energies are from the valence-band top, and states are counted down to −12 eV. A shell may have gaps between its marks, so its centre is a mean and needn't be a level. Weight in a distant band can pull a mark far out, and the centre too.", "The shares of the highest filled and the lowest empty state are means over any states that are degenerate with them. Those within 0.3 eV can differ, since a flatter band nearby can outweigh that state.", "The empty d shell of Ca is projected on for the shares, and not for the counts.", "The d shell of Ca is wide enough to take in part of the neighbours' states, so its weight in the filled states can be too high.", "The remaining notes are on the crystal's structure and ground state.", "The gap in r²SCAN+rVV10 is typically 20 to 30% too narrow, by our tests."], "caution": "Some of these results are doubtful; see the notes after them.", "structure": {"cell": {"a": 7.52, "b": 6.67, "c": 7.904, "beta": 109.88}, "sites": [["Ca", "4e", 0.1075, 0.1333, 0.3486], ["H", "4e", 0.3132, 0.0549, 0.7182], ["H", "4e", 0.3955, 0.7311, 0.5146], ["H", "4e", 0.4984, 0.0888, 0.6749], ["P", "4e", 0.2272, 0.6391, 0.5119], ["O", "4e", 0.067, 0.704, 0.9556], ["O", "4e", 0.1803, 0.0211, 0.8635], ["O", "4e", 0.2616, 0.559, 0.7], ["O", "4e", 0.3604, 0.1032, 0.6244]], "relaxed_in": "r²SCAN+rVV10", "starting_structure": "a measured one from the Crystallography Open Database"}, "values": {"filled_shells": {"H 1s": {"electrons_per_atom": 0.6, "centre_eV": -4.77, "lower_mark_eV": -7.7, "upper_mark_eV": -0.7}, "P 3p": {"electrons_per_atom": 1.5, "centre_eV": -4.75, "lower_mark_eV": -7.2, "upper_mark_eV": -2.9}, "O 2p": {"electrons_per_atom": 5.1, "centre_eV": -2.33, "lower_mark_eV": -5.8, "upper_mark_eV": -0.4}}, "shares_within_0.3_eV_of_the_valence_band_top_percent": {"O 2p": 95, "H 1s": 2, "Ca 3d": 2, "the rest": 1}, "shares_within_0.3_eV_of_the_conduction_band_bottom_percent": {"H 1s": 20, "Ca 3d": 17, "P 3p": 14, "O 2p": 7, "the rest": 43}, "shares_of_the_highest_filled_state_percent": {"O 2p": 97, "H 1s": 1, "Ca 3d": 1, "the rest": 1}, "shares_of_the_lowest_empty_state_percent": {"H 1s": 19, "Ca 3d": 14, "P 3p": 13, "O 2p": 5, "the rest": 48}}, "ground_state": {"method": "r²SCAN+rVV10", "program": "our DFT code", "energy_above_hull_meV_per_atom": 18, "magnetic_order": "none"}, "notes_on_the_results": {"notes": ["The rest of the states lies in shells that aren't named, such as most elements' outer s, or in no orbital, as between the atoms. At the conduction-band bottom it is so large that the named shells are a poor description. Most metals' empty p shells aren't projected on, so their neighbours' counts and shares take in part of that weight."]}, "run_times": {"this_property": ["Our DFT code, r²SCAN+rVV10 single point with density of states, 2 runs (36 atoms, 4×4×4 k-mesh, 576-point k-mesh for the density of states): 59 to 74 s each on 16 vCPUs (AMD EPYC).", "Of these, the runs added for the analysis of the shells (methods run: r²SCAN+rVV10) used 20 vCPU-minutes.", "Of these, the runs added for the analysis of the band edges (methods run: r²SCAN+rVV10) used 16 vCPU-minutes.", "A calculation may also rest on runs that weren't added for it."]}}